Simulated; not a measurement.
{"formula": "YAuGe", "space_group": "P6_3mc", "property": "formation and cohesive energy", "units": {"formation energy": "eV per atom", "cohesive energy": "eV per atom"}, "notes": ["The measured volume is a single paper's, mostly at room temperature, and other papers' can differ from it by 1 or 2%.", "These energies are for 0 K, without zero-point motion, and without spin–orbit coupling unless their method names it.", "The starting structure is a measured one from the Crystallography Open Database, with 6 atoms in the primitive cell.", "A method without structure_from relaxed the crystal itself. Its time sums all of its runs on this crystal, with any search of magnetic orders. A method with structure_from starts from that ground state, whose runs its time leaves out, and so does one with relaxed_again_from, which then relaxes the crystal by its own method. Runs on elements and free atoms, which many crystals share, are mostly left out too. Machines differ, so like runs' times can differ severalfold. K-points are counted before symmetry."], "calculated": {"the local density approximation": [{"method": "LDA", "program": "our DFT code", "notes": ["Its PAW files were made for PBE, and in tests two programs' LDA formation energies typically differed by 0.01 eV per atom, and by 0.02 in oxides."], "values": {"formation energy": -0.936}, "volume_above_measured_percent": -3.8, "vCPU_hours": 0.18, "longest_run": "Our DFT code, LDA single point with band energies (6 atoms, 486 k-points, bands at 470 k-points): 41 s on 4 vCPUs (Intel Xeon)"}], "GGAs": [{"method": "BLYP", "program": "our DFT code", "values": {"formation energy": -0.821}, "volume_above_measured_percent": 9.9, "vCPU_hours": 0.2, "longest_run": "Our DFT code, BLYP single point with band energies (6 atoms, 486 k-points, bands at 471 k-points): 39 s on 4 vCPUs (Intel Xeon)"}, {"method": "PBE", "program": "our DFT code", "values": {"formation energy": -0.855}, "volume_above_measured_percent": 3.5, "vCPU_hours": 0.19, "longest_run": "Our DFT code, PBE single point with band energies (6 atoms, 486 k-points, bands at 470 k-points): 44 s on 4 vCPUs (Intel Xeon)"}, {"method": "PBEsol", "program": "our DFT code", "values": {"formation energy": -0.908}, "volume_above_measured_percent": -1.1, "vCPU_hours": 0.18, "longest_run": "Our DFT code, PBEsol single point with band energies (6 atoms, 486 k-points, bands at 470 k-points): 39 s on 4 vCPUs (Intel Xeon)"}, {"method": "revPBE", "program": "our DFT code", "values": {"formation energy": -0.833}, "volume_above_measured_percent": 5.5, "vCPU_hours": 0.18, "longest_run": "Our DFT code, revPBE single point with band energies (6 atoms, 486 k-points, bands at 470 k-points): 38 s on 4 vCPUs (Intel Xeon)"}, {"method": "RPBE", "program": "our DFT code", "values": {"formation energy": -0.823}, "volume_above_measured_percent": 6.3, "vCPU_hours": 0.19, "longest_run": "Our DFT code, RPBE single point with band energies (6 atoms, 486 k-points, bands at 470 k-points): 39 s on 4 vCPUs (Intel Xeon)"}], "GGAs with dispersion forces": [{"method": "BEEF-vdW", "program": "VASP 6.6.1", "values": {"formation energy": -0.783}, "volume_above_measured_percent": 5.0}, {"method": "optB86b-vdW", "program": "VASP 6.6.1", "values": {"formation energy": -0.887}, "volume_above_measured_percent": 0.9}, {"method": "PBE+D3", "program": "our DFT code", "values": {"formation energy": -0.89}, "volume_above_measured_percent": -0.5, "vCPU_hours": 0.18, "longest_run": "Our DFT code, PBE+D3 single point with band energies (6 atoms, 486 k-points, bands at 470 k-points): 35 s on 4 vCPUs (Intel Xeon)"}, {"method": "rev-vdW-DF2", "program": "VASP 6.6.1", "values": {"formation energy": -0.881}, "volume_above_measured_percent": 1.4}, {"method": "revPBE+D3", "program": "our DFT code", "values": {"formation energy": -0.893}, "volume_above_measured_percent": -2.1, "vCPU_hours": 0.18, "longest_run": "Our DFT code, revPBE+D3 single point with band energies (6 atoms, 486 k-points, bands at 474 k-points): 42 s on 4 vCPUs (Intel Xeon)"}, {"method": "rVV10", "program": "VASP 6.6.1", "values": {"formation energy": -0.798}, "volume_above_measured_percent": 5.8}, {"method": "vdW-DF-cx", "program": "VASP 6.6.1", "values": {"formation energy": -0.904}, "volume_above_measured_percent": -0.6}, {"method": "vdW-DF2", "program": "VASP 6.6.1", "values": {"formation energy": -0.746}, "volume_above_measured_percent": 13.5}, {"method": "vdW-DF3-opt2", "program": "VASP 6.6.1", "values": {"formation energy": -0.886}, "volume_above_measured_percent": 0.9}], "meta-GGAs": [{"method": "LAK", "program": "VASP 6.6.1", "values": {"formation energy": -0.79}, "volume_above_measured_percent": 6.0, "notes_on_the_results": {"notes": ["Its formation energy is from hcp Y (space group P6_3/mmc, ferromagnetic in LAK, unlike the real metal), fcc Au (space group Fm-3m) and Ge (space group Fd-3m)."]}}, {"method": "MS2", "program": "VASP 6.6.1", "values": {"formation energy": -0.902}, "volume_above_measured_percent": -0.3, "notes_on_the_results": {"notes": ["Its formation energy is from hcp Y (space group P6_3/mmc, ferromagnetic in MS2, unlike the real metal), fcc Au (space group Fm-3m) and Ge (space group Fd-3m)."]}}, {"method": "revTPSS", "program": "VASP 6.6.1", "notes": ["In our tests this functional took one or more elements, which it isn't run on, to energies that seem too low by over 0.1 eV per atom. A compound could do the same."], "values": {"formation energy": -0.892}, "volume_above_measured_percent": -0.4}, {"method": "r²SCAN", "program": "our DFT code", "values": {"formation energy": -0.92, "cohesive energy": 4.73}, "volume_above_measured_percent": 2.0, "vCPU_hours": 0.21, "longest_run": "Our DFT code, r²SCAN relaxation (6 atoms, 405 k-points, 6 steps): 20 s on 4 vCPUs (AMD EPYC)", "notes_on_the_results": {"notes": ["Its formation energy is from hcp Y (space group P6_3/mmc, ferromagnetic in r²SCAN, unlike the real metal; the moments lower it by about 40 meV per atom), fcc Au (space group Fm-3m) and Ge (space group Fd-3m)."]}}, {"method": "r²SCAN", "program": "VASP 6.6.1", "values": {"formation energy": -0.923, "cohesive energy": 4.72}, "volume_above_measured_percent": 2.0, "notes_on_the_results": {"notes": ["Its formation energy is from hcp Y (space group P6_3/mmc, ferromagnetic in r²SCAN, unlike the real metal; the moments lower it by about 40 meV per atom), fcc Au (space group Fm-3m) and Ge (space group Fd-3m)."]}}, {"method": "r²SCAN+D3", "program": "our DFT code", "values": {"formation energy": -0.937}, "volume_above_measured_percent": 0.2, "vCPU_hours": 0.21, "longest_run": "Our DFT code, r²SCAN+D3 single point with band energies (6 atoms, 486 k-points, bands at 155 k-points): 34 s on 4 vCPUs (Intel Xeon)", "notes_on_the_results": {"notes": ["Its formation energy is from hcp Y (space group P6_3/mmc, ferromagnetic in r²SCAN+D3, unlike the real metal; the moments lower it by about 40 meV per atom), fcc Au (space group Fm-3m) and Ge (space group Fd-3m)."]}}, {"method": "r²SCAN+D4", "program": "our DFT code", "values": {"formation energy": -0.922}, "volume_above_measured_percent": 1.0, "vCPU_hours": 0.21, "longest_run": "Our DFT code, r²SCAN+D4 single point with band energies (6 atoms, 486 k-points, bands at 155 k-points): 32 s on 4 vCPUs (Intel Xeon)", "notes_on_the_results": {"notes": ["Its formation energy is from hcp Y (space group P6_3/mmc, ferromagnetic in r²SCAN+D4, unlike the real metal; the moments lower it by about 40 meV per atom), fcc Au (space group Fm-3m) and Ge (space group Fd-3m)."]}}, {"method": "r²SCAN+rVV10", "program": "our DFT code", "values": {"formation energy": -0.927, "cohesive energy": 5.0}, "volume_above_measured_percent": 0.6, "vCPU_hours": 0.23, "longest_run": "Our DFT code, r²SCAN+rVV10 single point with band energies (6 atoms, 486 k-points, bands at 155 k-points): 35 s on 4 vCPUs (Intel Xeon)", "notes_on_the_results": {"notes": ["Its formation energy is from hcp Y (space group P6_3/mmc, ferromagnetic in r²SCAN+rVV10, unlike the real metal; the moments lower it by about 40 meV per atom), fcc Au (space group Fm-3m) and Ge (space group Fd-3m)."]}}, {"method": "SCAN", "program": "VASP 6.6.1", "values": {"formation energy": -1.088}, "volume_above_measured_percent": -0.2, "notes_on_the_results": {"notes": ["Its formation energy is from hcp Y (space group P6_3/mmc, ferromagnetic in SCAN, unlike the real metal), fcc Au (space group Fm-3m) and Ge (space group Fd-3m)."]}}, {"method": "r²SCAN+rVV10, corrected for spin–orbit coupling", "program": "our DFT code", "structure_from": "r²SCAN+rVV10", "spin_orbit_shift_from": {"formation energy": "r²SCAN+rVV10+SOC in our DFT code"}, "values": {"formation energy": -0.949}, "vCPU_hours": 0.12, "longest_run": "Our DFT code, r²SCAN+rVV10+SOC single point with band energies (6 atoms, 196 k-points, bands at 9 k-points): 50 s on 4 vCPUs (Intel Xeon)", "notes_on_the_results": {"notes": ["Its formation energy is from hcp Y (space group P6_3/mmc, ferromagnetic in r²SCAN+rVV10, unlike the real metal; the moments lower it by about 40 meV per atom), fcc Au (space group Fm-3m) and Ge (space group Fd-3m)."]}}, {"method": "r²SCAN, corrected for spin–orbit coupling", "program": "our DFT code", "structure_from": "r²SCAN", "spin_orbit_shift_from": {"formation energy": "r²SCAN+SOC in our DFT code"}, "values": {"formation energy": -0.942}, "vCPU_hours": 0.1, "longest_run": "Our DFT code, r²SCAN+SOC single point with band energies (6 atoms, 196 k-points, bands at 11 k-points): 26 s on 4 vCPUs (AMD EPYC)", "notes_on_the_results": {"notes": ["Its formation energy is from hcp Y (space group P6_3/mmc, ferromagnetic in r²SCAN, unlike the real metal; the moments lower it by about 40 meV per atom), fcc Au (space group Fm-3m) and Ge (space group Fd-3m)."]}}], "hybrid functionals": [{"method": "B3LYP", "program": "our DFT code", "values": {"formation energy": -0.894}, "volume_above_measured_percent": 6.5, "vCPU_hours": 0.8, "longest_run": "Our DFT code, B3LYP relaxation (6 atoms, 144 k-points, 7 steps): 2.5 min on 16 vCPUs (AMD EPYC)", "notes_on_the_results": {"notes": ["Its formation energy is from hcp Y (space group P6_3/mmc, antiferromagnetic in the lowest state that our search found in B3LYP, unlike the real metal), fcc Au (space group Fm-3m) and Ge (space group Fd-3m)."]}}, {"method": "HSE06", "program": "our DFT code", "values": {"formation energy": -0.919}, "volume_above_measured_percent": 1.4, "vCPU_hours": 2.9, "longest_run": "Our DFT code, HSE06 relaxation (6 atoms, 144 k-points, 7 steps): 9.7 min on 16 vCPUs (Intel Xeon)", "notes_on_the_results": {"notes": ["Its formation energy is from hcp Y (space group P6_3/mmc, ferromagnetic in the lowest state that our search found in HSE06, unlike the real metal; the moments lower it by about 50 meV per atom), fcc Au (space group Fm-3m) and Ge (space group Fd-3m)."]}}, {"method": "HSE06+D3", "program": "our DFT code", "values": {"formation energy": -0.99}, "volume_above_measured_percent": -3.7, "vCPU_hours": 0.82, "longest_run": "Our DFT code, HSE06+D3 relaxation (6 atoms, 144 k-points, 7 steps): 2.6 min on 16 vCPUs (AMD EPYC)", "notes_on_the_results": {"notes": ["Its formation energy is from hcp Y (space group P6_3/mmc, antiferromagnetic in the lowest state that our search found in HSE06+D3, unlike the real metal), fcc Au (space group Fm-3m) and Ge (space group Fd-3m)."]}}, {"method": "HSEsol", "program": "our DFT code", "values": {"formation energy": -0.959}, "volume_above_measured_percent": -1.5, "vCPU_hours": 2.7, "longest_run": "Our DFT code, HSEsol relaxation (6 atoms, 144 k-points, 7 steps): 9.6 min on 16 vCPUs (Intel Xeon)", "notes_on_the_results": {"notes": ["Its formation energy is from hcp Y (space group P6_3/mmc, ferromagnetic in the lowest state that our search found in HSEsol, unlike the real metal), fcc Au (space group Fm-3m) and Ge (space group Fd-3m)."]}}, {"method": "PBE0", "program": "our DFT code", "values": {"formation energy": -0.924}, "volume_above_measured_percent": 1.2, "vCPU_hours": 0.83, "longest_run": "Our DFT code, PBE0 relaxation (6 atoms, 144 k-points, 6 steps): 2.7 min on 16 vCPUs (AMD EPYC)", "notes_on_the_results": {"notes": ["Its formation energy is from hcp Y (space group P6_3/mmc, ferromagnetic in the lowest state that our search found in PBE0, unlike the real metal), fcc Au (space group Fm-3m) and Ge (space group Fd-3m)."]}}, {"method": "r²SCAN0", "program": "our DFT code", "values": {"formation energy": -0.973}, "volume_above_measured_percent": 0.6, "vCPU_hours": 0.92, "longest_run": "Our DFT code, r²SCAN0 relaxation (6 atoms, 144 k-points, 6 steps): 3.0 min on 16 vCPUs (AMD EPYC)", "notes_on_the_results": {"notes": ["Its formation energy is from hcp Y (space group P6_3/mmc, antiferromagnetic in the lowest state that our search found in r²SCAN0, unlike the real metal), fcc Au (space group Fm-3m) and Ge (space group Fd-3m)."]}}, {"method": "r²SCANh", "program": "our DFT code", "values": {"formation energy": -0.942}, "volume_above_measured_percent": 1.5, "vCPU_hours": 0.59, "longest_run": "Our DFT code, r²SCANh relaxation (6 atoms, 144 k-points, 4 steps): 1.8 min on 16 vCPUs (AMD EPYC)", "notes_on_the_results": {"notes": ["Its formation energy is from hcp Y (space group P6_3/mmc, ferromagnetic in the lowest state that our search found in r²SCANh, unlike the real metal; the moments lower it by about 75 meV per atom), fcc Au (space group Fm-3m) and Ge (space group Fd-3m)."]}}, {"method": "HSE06, corrected for spin–orbit coupling", "program": "our DFT code", "structure_from": "HSE06", "spin_orbit_shift_from": {"formation energy": "r²SCAN+SOC in our DFT code"}, "values": {"formation energy": -0.941}, "vCPU_hours": 0.084, "longest_run": "Our DFT code, r²SCAN+SOC single point with band energies (6 atoms, 196 k-points, bands at 9 k-points): 36 s on 4 vCPUs (Intel Xeon)", "notes_on_the_results": {"notes": ["Its formation energy is from hcp Y (space group P6_3/mmc, ferromagnetic in the lowest state that our search found in HSE06, unlike the real metal; the moments lower it by about 50 meV per atom), fcc Au (space group Fm-3m) and Ge (space group Fd-3m)."]}}]}, "without_a_value": [{"methods": ["AM05 in VASP"], "why": "Our set-up doesn't run it."}, {"methods": ["optB88-vdW in VASP"], "why": "Our set-up doesn't run it."}, {"methods": ["OFR2 in VASP"], "why": "Our set-up doesn't run it."}]}